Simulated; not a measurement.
{"formula": "VPd2Au6", "space_group": "C2/m", "property": "Bader charges", "method": {"name": "r²SCAN, with Bader's analysis of the density", "program": "our DFT code", "known_error": "In our tests on over 100 crystals, our DFT code's and VASP's mean charges of an element differed by 0.01 e in the median, and by about 0.3 e at most, in perchlorates, where our DFT code's match a calculation with all the electrons."}, "notes": ["Sites are numbered by element in the order of the structure's list, and are given only where an element's atoms differ by 0.05 e or more.", "A Bader charge is not an oxidation state: in a salt it's usually smaller, and in an alloy it also counts how the atoms share the space.", "Our own script averages the atoms' charges, and gives any maximum of the density on a bond between two like atoms of a non-metal or metalloid to those atoms.", "Electrons between the atoms, as in an electride, count as an atom's unless the density has a maximum there.", "The values leave out spin–orbit coupling.", "The remaining notes are on the crystal's structure and ground state.", "r²SCAN can give a metal moments that are too large, or that the real one lacks, and can choose the wrong order."], "values": {"mean_charges_e": {"V": 1.31, "Pd": -0.08, "Au": -0.19}, "charges_of_unlike_sites_e": {"Au1": -0.16, "Au2": -0.15, "Au3": -0.25}, "mean_basin_volumes_Å3": {"V": 10.5, "Pd": 15.9, "Au": 17.9}}, "structure": {"cell": {"a": 12.267, "b": 3.976, "c": 6.479, "beta": 108.51}, "sites": [["V", "2a", 0, 0, 0], ["Pd", "4i", 0.4467, 0, 0.673], ["Au", "4i", 0.108, 0, 0.6705], ["Au", "4i", 0.2202, 0, 0.3336], ["Au", "4i", 0.3395, 0, 0.9964]], "relaxed_in": "r²SCAN", "starting_structure": "a calculated one from the Alexandria database"}, "ground_state": {"method": "r²SCAN", "program": "our DFT code", "energy_above_hull_meV_per_atom": 4, "magnetic_order": "antiferromagnetic"}, "run_times": {"this_property": ["Our DFT code, r²SCAN single point with Bader charges (18 atoms, 336 k-points, spin-polarised): 4.2 min on 16 vCPUs (AMD EPYC)."]}}